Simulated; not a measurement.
{"formula": "CaMg30NiO32", "space_group": "P4/mmm", "property": "relaxed structure and formation energy", "method": {"name": "r²SCAN+U (U = 2.4 eV on Ni)", "program": "dft", "known_error": "On oxides and halides with a U in our tests, it missed measured formation enthalpies by 0.03 eV per atom and volumes by 1% on average. Its competing phases and elements may have used any of our builds. Put on one zero, their energies agreed within 0.13 meV per atom in nine of ten, but about one magnetic run in fifty ended in another state."}, "notes": ["A learned potential took the relaxation's first steps, and DFT finished it. No distortion of lower symmetry was looked for, except any that an order of spins or orbitals brings, so the crystal may be unstable against one.", "The hull is built from a list of measured and predicted phases of these elements, in the same method. Most of those were relaxed by a learned potential and then loosely by DFT, which in a few left the potential's cell as it was.", "The energies of the metals with a U, and of O₂, F₂ and Cl₂, each have a shift that is fitted to measured formation enthalpies.", "A label such as Mg1 counts that element's sites, in the structure's order.", "The formation energy is relative to fcc Ca, hcp Mg, Ni's fitted energy and O₂'s fitted energy.", "Our list of phases has no other structure of this formula, so none was compared.", "The relaxed crystal is itself among the listed phases, one from the Materials Project.", "In our tests on oxides of divalent Mn or Ni, the gap in r²SCAN with a U was mostly too narrow, by up to 1.8 eV.", "r²SCAN+U can choose the wrong magnetic order, or give one to a crystal that really has none."], "caution": "Some of these results are doubtful; see the notes after them.", "values": {"formation_energy_eV_per_atom": -2.983, "energy_above_hull_meV_per_atom": 17, "band_gap_eV": 4.01, "density_g_per_cm3": 3.68, "volume_Å3_per_atom": 9.44, "magnetic_order": "ferromagnetic", "kind_of_order_is_decided_in_this_method": false, "net_moment_μB_per_formula_unit": 2.0, "dimensions_of_bonding": 3, "is_polar": false, "nearest_neighbours_Å": {"Mg–O": 2.01, "Ni–O": 2.02, "Ca–O": 2.21}, "neighbours": {"Ca": "6 O (2 at 2.21 and 4 at 2.22 Å) [CaO₆ octahedron]", "Mg1, Mg2, Mg3, Mg4, Mg5, Mg6, Mg7 and Mg8": "6 O at 2.01 to 2.14 Å [MgO₆ octahedron, angles 87 to 94°]", "Ni": "6 O (2 at 2.02 and 4 at 2.14 Å) [NiO₆ octahedron]", "O1": "1 Ni at 2.02 Å, 4 Mg at 2.14 Å and 1 Ca at 2.21 Å", "O2, O3, O6, O7 and O8": "6 Mg at 2.09 to 2.13 Å", "O4": "5 Mg (1 at 2.01 and 4 at 2.14 Å) and 1 Ca at 2.22 Å", "O5": "5 Mg (3 at 2.08 and 2 at 2.11 Å) and 1 Ni at 2.14 Å"}, "shortest_distances_of_other_pairs_Å": {"Mg–Mg": 2.95, "Mg–Ni": 2.98, "Ca–Mg": 3.02}, "lowest_mixture_of_other_formulas": [{"formula": "MgO", "space_group": "Fm-3m", "share_of_atoms": 0.844, "formation_energy_eV_per_atom": -3.047, "structure_is_from": "the Materials Project"}, {"formula": "Mg3NiO4", "space_group": "Pm-3m", "share_of_atoms": 0.125, "formation_energy_eV_per_atom": -2.607, "structure_is_from": "the Materials Project"}, {"formula": "CaO", "space_group": "Fm-3m", "share_of_atoms": 0.031, "formation_energy_eV_per_atom": -3.293, "structure_is_from": "the Materials Project"}], "energy_above_that_mixture_meV_per_atom": 17}, "structure": {"cell": {"a": 8.455, "c": 8.451}, "sites": [["Ca", "1a", 0, 0, 0], ["Mg", "1c", 0.5, 0.5, 0], ["Mg", "1d", 0.5, 0.5, 0.5], ["Mg", "2e", 0, 0.5, 0.5], ["Mg", "2f", 0, 0.5, 0], ["Mg", "4j", 0.2529, 0.2529, 0], ["Mg", "4k", 0.2497, 0.2497, 0.5], ["Mg", "8s", 0.2527, 0, 0.2534], ["Mg", "8t", 0.2502, 0.5, 0.2505], ["Ni", "1b", 0, 0, 0.5], ["O", "2g", 0, 0, 0.2615], ["O", "2h", 0.5, 0.5, 0.2506], ["O", "4i", 0, 0.5, 0.2523], ["O", "4l", 0.2625, 0, 0], ["O", "4m", 0.2534, 0, 0.5], ["O", "4n", 0.2522, 0.5, 0], ["O", "4o", 0.2504, 0.5, 0.5], ["O", "8r", 0.2497, 0.2497, 0.2501]], "relaxed_in": "r²SCAN+U (U = 2.4 eV on Ni)", "before_relaxation": {"source": "a calculated one from the Materials Project", "space_group": "P4/mmm", "cell": {"a": 8.559, "c": 8.553}, "sites": [["Ca", "1a", 0, 0, 0], ["Mg", "1c", 0.5, 0.5, 0], ["Mg", "1d", 0.5, 0.5, 0.5], ["Mg", "2e", 0, 0.5, 0.5], ["Mg", "2f", 0, 0.5, 0], ["Mg", "4j", 0.2528, 0.2528, 0], ["Mg", "4k", 0.2495, 0.2495, 0.5], ["Mg", "8s", 0.2525, 0, 0.2534], ["Mg", "8t", 0.25, 0.5, 0.2503], ["Ni", "1b", 0, 0, 0.5], ["O", "2g", 0, 0, 0.2616], ["O", "2h", 0.5, 0.5, 0.2504], ["O", "4i", 0, 0.5, 0.2522], ["O", "4l", 0.2622, 0, 0], ["O", "4m", 0.2531, 0, 0.5], ["O", "4n", 0.252, 0.5, 0], ["O", "4o", 0.2502, 0.5, 0.5], ["O", "8r", 0.2495, 0.2495, 0.25]]}}, "notes_on_the_results": {"notes": ["Another state ties with parallel spins, which are shown by convention.", "Through its 6 O, Ca shares edges with 12 Mg, and corners with 4 Mg and 2 Ni. Through its 6 O, each Mg shares edges with 0 to 1 Ca, 10 to 12 Mg and 0 to 1 Ni, and corners with 0 to 2 Ca, 4 to 6 Mg (Mg–O–Mg 176 to 180°) and 0 to 2 Ni. Through its 6 O, Ni shares edges with 12 Mg, and corners with 2 Ca and 4 Mg.", "The magnetic order is undecided, since the lowest states are too close to rank with confidence. The spins lie 8.5 Å or more apart and hardly couple, so they would be paramagnetic at all but the lowest temperatures.", "The gap depends on the order: in r²SCAN+U and on the same k-points, another state, with opposed spins and no net moment, has a gap that is 0.18 eV wider.", "Occupations of the d shells' natural orbitals, out of 1 for each spin, with U = 2.4 eV on Ni: Ni, majority 1.00 × 5 and minority 1.00 × 3, 0.17, 0.14.", "Whether the band gap is direct is left open, since the calculated cell is nearly 32 copies of a smaller one, whose bands it folds together."]}, "run_times": {"relaxation_and_ground_state": ["The learned potential PET-OMat, first guess at the structure, which DFT may not use (64 atoms): 10 s on 4 vCPUs (AMD EPYC).", "r²SCAN+U single point, 11 runs (spin-polarised): from 12 s (64 atoms, 3×3×3 k-mesh, light settings) to 1.9 min (128 atoms, 4×4×4 k-mesh) on 16 vCPUs, summing to 7.1 min.", "r²SCAN+U single point (64 atoms, 3×3×3 k-mesh, light settings): 22 s on 4 vCPUs (Intel Xeon).", "r²SCAN+U relaxation (64 atoms, 3×3×3 k-mesh, spin-polarised, 5 steps): 41 s on 16 vCPUs (Intel Xeon).", "r²SCAN+U single point with band energies, 3 runs (64 atoms, 128 k-points, spin-polarised): from 80 s (bands at 52 k-points) to 94 s (bands at 43 k-points) on 16 vCPUs, summing to 4.4 min.", "Together these used 3.3 vCPU-hours."]}}